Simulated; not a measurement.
{"formula": "Rb2CdThSe4", "space_group": "P2/m", "property": "effective masses", "method": {"name": "r²SCAN+rVV10 without spin–orbit coupling or phonons, as the bare bands' conductivity masses, averaged over each edge's carriers at 300 K", "program": "The DFT code and BoltzTraP2 26.3.1", "known_error": "We have no test on the bands of thorium, whose masses depend strongly on the functional."}, "notes": ["A carrier's mass is the harmonic mean over directions.", "The distance to the next band is the least at one k-point, among the states within 0.1 eV of the edge.", "In reality an actinide's 5f bands are much changed by spin–orbit coupling and by correlation, which are left out, so the figures for any edge that is made of them are only a rough guide.", "Coordinates of k are in the reciprocal axes of the conventional cell.", "The remaining notes are on the crystal's structure and ground state.", "The gap in r²SCAN+rVV10 is typically 20 to 30% too narrow, by our tests."], "values": {"electron_mass_mₑ": 0.49, "electron_masses_by_direction_mₑ": {"along b": 0.33, "at 13° from [101]": 0.47, "at 5° from [10−1]": 0.95}, "electron_density_of_states_mass_mₑ": 0.44, "effective_density_of_conduction_states_at_300_K_per_cm3": 7.4e+18, "conduction_bottom_at": "Γ", "distance_to_the_next_conduction_band_eV": 0.1, "hole_mass_mₑ": 0.91, "hole_masses_by_direction_mₑ": {"along b": 0.39, "at 4° from the normal to the bc plane": 1.9, "at 4° from c": 5.8}, "hole_density_of_states_mass_mₑ": 1.4, "effective_density_of_valence_states_at_300_K_per_cm3": 4.2e+19, "valence_top_at": "zone-boundary point k = (0.5, 0, 0)", "distance_to_the_next_valence_band_eV": 0.34}, "structure": {"cell": {"a": 7.281, "b": 4.284, "c": 8.358, "beta": 108.44}, "sites": [["Rb", "1a", 0, 0, 0], ["Rb", "1e", 0.5, 0.5, 0], ["Cd", "1f", 0, 0.5, 0.5], ["Th", "1g", 0.5, 0, 0.5], ["Se", "2m", 0.2275, 0, 0.6916], ["Se", "2n", 0.2721, 0.5, 0.2925]], "relaxed_in": "r²SCAN+rVV10", "starting_structure": "a calculated one from the Alexandria database"}, "ground_state": {"method": "r²SCAN+rVV10", "program": "dft", "energy_above_hull_meV_per_atom": 40, "magnetic_order": "none"}, "run_times": {"this_property": ["r²SCAN+rVV10 single point with band energies (8 atoms, 36 k-points, bands at 64 k-points): 30 s on 4 vCPUs (Intel Xeon).", "r²SCAN+rVV10 single point with band energies, 5 runs (8 atoms, 36 k-points): from 5 s (bands at 139 k-points) to 24 s (bands at 320 k-points) on 16 vCPUs, summing to 75 s.", "BoltzTraP2, band interpolation and Boltzmann transport (8 atoms, 5 bands, 711 irreducible k-points): 33 s on 4 vCPUs (AMD EPYC).", "Together these used 24 vCPU-minutes."]}}